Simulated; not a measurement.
{"formula": "ScPSe2S2", "space_group": "P-1", "property": "one free layer's structure and bands, and the energy to peel it off the crystal", "method": {"name": "r²SCAN+rVV10, with HSE06 for the gap that is marked so", "program": "dft", "known_error": "In our tests its exfoliation energies lay within the wide scatter of measurements for three crystals and 35% under the one measurement for a fourth, the gaps of 11 monolayers were on average a fifth narrower than tunnelling spectra give on a substrate (which itself narrows them), and the ionisation energies of three dichalcogenides were within 0.15 eV of the usual values on a substrate, so that with the narrow gaps their affinities came out 0.4 to 0.6 eV too large, while wide-gap BN's ionisation energy was 1.5 eV too small. Those tests were all without HSE06."}, "notes": ["Here k is in the reciprocal vectors of the layer's cell.", "The layer's values leave out spin–orbit coupling.", "The shortest contact between the crystal's layers is Se–Se.", "The layer was relaxed with about 14 Å of vacuum between its images, keeping its symmetry, and wasn't tested for distortions or unstable vibrations. Its cell is converged to about 0.3% by its stress, with any steps made between relaxations in fixed cells.", "The space group and the ground state are the bulk crystal's, as are the sizes of the errors in the later notes, though their warnings about the method hold for the layer too.", "The remaining notes are on the crystal's structure and ground state.", "The gap in r²SCAN+rVV10 is typically 20 to 30% too narrow, by our tests."], "caution": "Some of these results are doubtful; see the notes after them.", "values": {"exfoliation_energy_meV_per_Å2": 14.9, "exfoliation_energy_meV_per_atom": 52, "layer_band_gap_eV": 1.91, "layer_gap_is_direct": false, "layer_least_direct_gap_eV": 2.08, "layer_valence_top_at": "a point near k = (0.09, 0.37)", "layer_conduction_bottom_at": "Γ", "layer_band_gap_hse06_eV": 2.59, "layer_ionisation_energy_eV": 6.41, "layer_electron_affinity_eV": 4.5, "layer_magnetic_order": "none", "layer_thickness_between_outermost_nuclei_Å": 5.11, "layer_strain_when_freed_percent": {"least": -0.3, "greatest": 0.6}, "layer_spacing_in_the_crystal_Å": 6.9, "shortest_contact_between_layers_Å": 3.63}, "structure": {"free_layer": {"layer_group_in_its_standard_setting": "p-1", "cell": {"a": 6.426, "b": 6.626, "gamma": 100.99}, "columns": ["element", "x", "y", "height_Å"], "atoms": [["Sc", 0.2061, 0.8017, -0.436], ["Sc", 0.7939, 0.1983, 0.436], ["P", 0.6861, 0.7516, -1.272], ["P", 0.3139, 0.2484, 1.272], ["Se", 0.4098, 0.6935, -2.557], ["Se", 0.9303, 0.0225, -1.836], ["Se", 0.0697, 0.9775, 1.836], ["Se", 0.5901, 0.3065, 2.557], ["S", 0.8732, 0.5322, -1.288], ["S", 0.4144, 0.2007, -0.633], ["S", 0.5856, 0.7993, 0.633], ["S", 0.1268, 0.4678, 1.288]], "relaxed_in": "r²SCAN+rVV10"}, "bulk_crystal": {"cell": {"a": 6.437, "b": 6.606, "c": 6.938, "alpha": 84.02, "beta": 88.75, "gamma": 78.58}, "sites": [["Sc", "2i", 0.2077, 0.1918, 0.0655], ["P", "2i", 0.3136, 0.7714, 0.8152], ["Se", "2i", 0.0689, 0.0559, 0.7385], ["Se", "2i", 0.4102, 0.2715, 0.3719], ["S", "2i", 0.1261, 0.5531, 0.8098], ["S", "2i", 0.4148, 0.7874, 0.0916]], "relaxed_in": "r²SCAN+rVV10", "starting_structure": "a calculated one from the Open Quantum Materials Database"}}, "ground_state": {"method": "r²SCAN+rVV10", "program": "dft", "energy_above_hull_meV_per_atom": 5, "magnetic_order": "none"}, "notes_on_the_results": {"notes": ["Where the edges lie is less sure than the gap, since other valleys may come close.", "In HSE06, by the DFT code, at the same positions and without spin–orbit coupling, the layer's gap is 2.59 eV, indirect by 0.16 eV. The crystal's gap in HSE06 is 2.23 eV."]}, "run_times": {"this_property": ["r²SCAN+rVV10 single point, 7 runs (12 atoms, 4×4×4 k-mesh): 5 to 9 s each on 16 vCPUs (AMD EPYC), summing to 48 s.", "r²SCAN+rVV10 single point, 2 runs (12 atoms, 16 k-points, cell with vacuum): 21 to 22 s each on 4 vCPUs (AMD EPYC).", "r²SCAN+rVV10 relaxation in a fixed cell, 5 runs (12 atoms, 16 k-points, cell with vacuum): from 12 s (6 steps) to 14 s (7 steps) on 16 vCPUs (AMD EPYC), summing to 65 s.", "r²SCAN+rVV10 single point with band energies, 3 runs (12 atoms, 16 k-points, cell with vacuum): from 15 s (bands at 46 k-points) to 19 s (bands at 70 k-points) on 16 vCPUs (AMD EPYC), summing to 49 s.", "HSE06 single point with band energies (12 atoms, 12 k-points, bands at 4 k-points, cell with vacuum): 26 s on 32 vCPUs (AMD EPYC).", "HSE06 single point with band energies (12 atoms, 36 k-points, bands at 2 k-points): 28 s on 16 vCPUs (AMD EPYC).", "Together these used 67 vCPU-minutes."]}}